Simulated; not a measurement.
{"formula": "Tb2Au2Sn", "space_group": "P4/mbm", "property": "Mössbauer parameters", "of": {"nucleus": "197Au"}, "method": {"name": "r²SCAN", "program": "our DFT code", "known_error": "Those of linear gold(I) were 11 to 38% too small, and those of square-planar gold(III) up to 1.9 mm/s off, most of all where the measured one is near zero."}, "notes": ["Spin–orbit coupling is left out, which can move the gradients at and beside Au and Sn. In our tests it moved some heavy elements' by next to nothing, and Bi's in Bi₂Se₃ by over half.", "The line was fitted to shifts from −1.47 to +2.45 mm/s, so one outside that range may be further off.", "The remaining notes are on the crystal's structure and ground state.", "Tb is calculated as trivalent, with its 4f electrons held in the core, so their moment and levels are left out. Its PAW file is pslibrary's, regenerated with an added f projector that was set by agreement with VASP.", "The ground state's values with spin–orbit coupling are our DFT code's without it, plus the changes that VASP finds in r²SCAN, since our DFT code can't add it with our PAW files that hold 4f electrons in the core."], "structure": {"cell": {"a": 7.87, "c": 3.787}, "sites": [["Tb", "4g", 0.1706, 0.6706, 0], ["Au", "4h", 0.3727, 0.8727, 0.5], ["Sn", "2b", 0, 0, 0.5]], "relaxed_in": "r²SCAN", "starting_structure": "a calculated one from the Materials Project"}, "values": {"sites": {"Au": {"isomer_shift_mm_per_s": null, "quadrupole_splitting_mm_per_s": -1.47, "Vzz_1e21_V_per_m2": -12.9, "asymmetry": 0.68, "Vzz_axis": "at right angles to c (towards a neighbouring Au)"}}}, "ground_state": {"method": "r²SCAN", "program": "our DFT code", "energy_above_hull_meV_per_atom": 41, "magnetic_order_without_4f_moments": "none"}, "notes_on_the_results": {"notes": ["The parameters are for atoms at rest. Velocities are for the γ ray of 77.3 keV. The splitting has the sign of eQVzz, for the ground level's tabulated quadrupole moment Q of +547 mb (Stone, IAEA, INDC(NDS)-0833, 2021).", "At Au the isomer shift comes out as +6.13 mm/s.", "By Löwdin's projections in our DFT code, Au's d orbitals hold 9.57 electrons, and dxy + dx²−y² − (dxz + dyz)/2 − dz² is +0.02, with z along the axis of Vzz. These counts move charge from anions to cations, so they compare only between sites with like neighbours, and to about 0.03 electron. A positive imbalance makes Vzz more positive, but uneven p orbitals, which aren't counted, often outweigh it.", "The isomer shift is against a source in Pt, from the density at the nucleus by a straight line that is fitted to the measured shifts of 12 sites. It misses those by nearly a fifth of their range, so the shift isn't given as a value. Any hyperfine field from the 4f moments of Tb is left out."]}, "run_times": {"this_property": ["Our DFT code, r²SCAN single point with electric field gradients (10 atoms, 1,782 k-points): 4.8 min on 4 vCPUs (Intel Xeon).", "Our DFT code, r²SCAN single point with electric field gradients on a coarser k-mesh as a check (10 atoms, 792 k-points): 49 s on 4 vCPUs (Intel Xeon).", "Our DFT code, r²SCAN single point (10 atoms, 400 k-points): 33 s on 4 vCPUs (AMD EPYC).", "Together these used 25 vCPU-minutes."]}}